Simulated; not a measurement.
{"film": "amorphous In–Ga oxide (In:Ga = 2:1)", "defect": "one F in place of an O", "series": "F atoms in place of O in amorphous In–Ga oxide (In:Ga = 2:1), from site to site", "method": "Plane-wave PAW DFT in our DFT code, at the one k-point (¼, ¼, ¼) and at the film's own fixed lattice. r²SCAN found the structures, with the middle of a smooth cutoff at 330 eV in the searches and then at 540 eV. HSE06, DD-PBE0 and HISS are single points at those structures, at 510 eV. DD-PBE0 has 1/ε∞ = 0.259 of exact exchange, by the film's calculated ε∞, and HISS is a double range-separated hybrid. An even number of electrons was relaxed without spin, and then tested for a lower magnetic state in r²SCAN, but not in the hybrids. \"HSE06, relaxed\" is no single point, but has each structure converged again in HSE06. At each charge DFT relaxed starting structures about the site. Where a first round of those gave a form of the wanted sort, with an even number of electrons, a learned potential proposed more. The lowest form of that sort was taken, which needn't be the lowest in the cell. Where hops were searched, it then settled, step by step, into any lower minimum that it reaches with its charge kept, either over less than 0.2 eV or, if that minimum is no hop away, by a way no higher than its lowest hop. The film wasn't annealed about it. At +1 it's the ion F⁻ at the chosen O's site, or within 2.5 Å of it. At −1, r²SCAN searched for a form that traps two further electrons on metals, of which one lies within 4.2 Å of that site or of the ion. Where there is none, or the level (+1/−1) lies over the conduction edge, it's a shallow donor as far as this search shows, and any such trap is at most metastable. Its starts had the ion at or beside its site, so that form and level are for an ion that has had no time to diffuse away. Parting into a neutral vacancy and a distant ion is often lower, and is estimated apart, where both were calculated. That adds the vacancy's formation energy to that of the added ion that is its cell's lowest in r²SCAN, with no interaction or barrier. Charge 0 wasn't searched, since all three traps of one electron that we tested gave it to the band in a larger cell. A formation energy has the Fermi level at the same method's conduction edge, counts F from ½F₂ and O from ½O₂ at rest, and has Kumagai and Oba's correction for a charge's images. A level (q/q′) is the Fermi level at which those charges' lowest forms tie. Unless they say otherwise, levels are counted from the same method's conduction edge in the perfect cell, with its atoms at rest, so a positive one is in the band. The valence edge is that cell's highest filled level, and a level under it means that the holes would rather be in the band. Two charges' forms may lie at different places, and what is calculated from both then includes the energy of that move. The edges are from a 2×2×2 mesh through Γ. Electrons that spread over more than a quarter of the atoms are the band's, and give no value. Atoms' charges and spins, lengths and harmonic wavenumbers are r²SCAN's, the last with all but the defect's own atoms held. A free energy adds the ideal gases, those atoms' modes and an O₂'s spin states, less the chosen O's three modes for each O of the film that those atoms include or replace, and no other change in the film's vibrations or edges. To see whether the glass itself had relaxed, each of r²SCAN's forms was undone and relaxed, which can miss a gain. A form one hop away wasn't, and may include one. It's the end of a hop that was recorded, and others may end lower. In, Ga and Zn count as bonded to O, F or N within 2.65, 2.35 and 2.5 Å, and to Cl within 0.35 more. Two anions are bonded within 2.1 Å, or 2.3 with Cl. A metal's count of O leaves out an added O₂. Its bond to O is broken or made if it passes that length by 0.15 Å on both sides. Coordinates are in Å from the middle of the defect's anions, or from the O that has most of a lone hole, as are a form's distances to the chosen site and to other forms. The film's change leaves out any atom that is added or taken out, with its bonds.", "film's_making": "The film is modelled by 8 cubic, periodic and stoichiometric cells of 180 atoms, with no surface and no hydrogen of their own. A learned potential cooled each from a melt, at 10 K/ps from 1,900 to 700 K, at no pressure. r²SCAN relaxed the cells to zero pressure, though a cube keeps a shear stress of about 1 GPa, and aged them: it put a vacancy (neutral, and +2) or a proton at each O, or a hydride beside each metal atom, relaxed, undid that and relaxed again, and kept any form that was over 0.04 eV lower with no O–O or metal–metal bond. A wider search can still find lower ones. A sputtered or ALD film isn't made so, and its structure may differ.", "known_errors": "At 30 sites of ten such defects in three compositions, r²SCAN's search was repeated with up to twice the starts and other random shakes. Of their 55 forms, 51 kept their energy within 0.05 eV. The other four differed by 0.3 to 0.5 eV (20 to 35% of r²SCAN's mean gap), two each way, so a search can miss a lower form. The two that fell were among the five traps beside F or Cl, so the level (+1/−1) may well be too high, there by 0.15 eV. In cells four times as large, relaxed again in r²SCAN at the lower cutoff and with no new search, 55 formation energies moved by 0.13 eV, and 39 levels by 0.12 (root mean squares; both about 9% of that gap). Those of charged added O, of two holes and of two trapped electrons moved by up to 0.5. At the same structures, 16 r²SCAN levels differed in VASP by 0.04 eV, and 47 formation energies by 0.08 (root mean squares; 3 and 6% of that gap). From each method's conduction edge, 27 two-electron levels of added O, and of N, F or Cl in an O's place, lay on average 0.60 eV higher in r²SCAN than in the RPA with G₀W₀'s edge, and 0.42 higher in HSE06 (20 and 14% of G₀W₀'s gap). DD-PBE0's and HISS's differed from the RPA's by 2 and 4% of it (root mean squares).", "lab_check": "No energy or level of this defect in an amorphous film was compared with a measurement, so those and their trends with composition are unchecked. In crystals, the enthalpies of making ZnF₂ and GaF₃ from their metals' oxides and F₂, with O₂ given off, were compared with measured ones, at 298 K and with r²SCAN's harmonic modes. HSE06's were 2.5% off (0.05 eV for each F; a root mean square), within our bar of 0.2 eV, r²SCAN's and DD-PBE0's 3%, and HISS's 6%. In crystalline In₂O₃ and ZnO, r²SCAN's search found no form that traps further electrons. That agrees with measured films of In₂O₃ and (Mg,Zn)O, in which F is a shallow donor, though most of their F gives no carrier. HSE06's gap of amorphous InGaZnO₄ is 21% under measured ones, and DD-PBE0's and HISS's are 8 to 9% over.", "cell": {"atoms": "In48 Ga24 O108", "side_Å": 13.19, "film's_density_g/cm³": 6.44}, "site": "cell 4, site 85 (In2Ga2), an O that was chosen at random, apart from its cell's others", "that_O_in_the_perfect_film": {"its_metals_(and_how_many_O_each_has)": "Ga at 1.92 Å (5 O), Ga at 1.93 Å (5 O), In at 2.12 Å (6 O), In at 2.17 Å (6 O)", "Bader_charge_e": -1.32, "electron's_potential_energy_over_the_mean_at_O_eV": -0.49, "atoms_within_3.5_Å_of_it_xyz": "O 0.00 0.00 0.00; Ga -1.01 -1.45 -0.75; Ga 1.26 1.04 -1.03; In -1.64 1.34 0.10; In 1.34 -1.12 1.29; O 2.58 -0.14 -0.19; O -2.11 0.00 -1.53; O 0.46 -2.71 -0.03; O 0.03 2.54 -1.08; O -0.33 -1.73 2.34; O 1.18 0.38 -2.75; O 1.76 0.72 2.50; O -0.64 2.80 1.46; O -2.94 0.24 1.33; O -2.39 -2.27 0.21; O 2.38 2.43 -0.01; O -0.82 -2.42 -2.32"}, "cell's_gap_eV": {"r²SCAN": 1.5, "HSE06": 2.51, "DD-PBE0": 3.29, "HISS": 3.47, "HSE06, relaxed": 2.59}, "calculated_static_permittivity_in_the_correction": 14.8, "charges": [{"charge": "+1", "starting_structures": "23", "it_is": "a fluoride ion", "its_anions": [{"atom": "F", "its_metals_(and_how_many_O_each_has)": "Ga at 2.02 Å (4 O), In at 2.14 Å (5 O), In at 2.19 Å (5 O)", "Bader_charge_e": -0.8}], "from_the_chosen_site_Å": 0.08, "film's_change": {"furthest_move": "O by 0.50 Å", "bonds_made": "1 Ga–O"}, "atoms_within_3.5_Å_xyz": "F 0.00 0.00 0.00; Ga -1.03 -1.50 -0.88; In -1.61 1.41 0.03; In 1.45 -1.12 1.19; Ga 1.53 1.37 -1.33; O -1.99 0.04 -1.56; O 2.54 -0.01 -0.33; O 0.47 -2.61 -0.16; O 0.03 2.52 -1.10; O -0.25 -1.67 2.22; O 1.15 0.27 -2.79; O 1.80 0.72 2.43; O -2.85 0.25 1.25; O -0.62 2.81 1.41; O -2.37 -2.27 0.15", "its_own_atoms'_wavenumbers_cm⁻¹": [480, 295, 220], "formation_energy_eV": {"r²SCAN": -0.91, "HSE06": -0.76, "DD-PBE0": -0.43, "HISS": -0.42, "HSE06, relaxed": -0.72}, "of_which_the_images'_correction_in_r²SCAN_eV": 0.08, "to_add_for_a_free_energy_eV": {"against": "1 bar of F₂ and 0.2 bar of O₂", "100 °C": -0.07, "250 °C": -0.1, "400 °C": -0.13}}, {"charge": "−1", "starting_structures": "54, of which 35 shared their charge with a band, or had no bond to hold it", "it_is": "a fluoride ion, with two electrons trapped near it", "its_anions": [{"atom": "F", "its_metals_(and_how_many_O_each_has)": "Ga at 1.99 Å (4 O), In at 2.13 Å (5 O), In at 2.20 Å (5 O)", "Bader_charge_e": -0.8}], "trapped_electrons": {"of_the_highest_filled_level": "In with 5 O has 21% (and gains 0.62 e), Ga with 4 O has 17% (and gains 0.51 e)", "closest_of_those_metals": "In–Ga at 2.85 Å, against 3.65 in the perfect film"}, "from_the_chosen_site_Å": 0.23, "film's_change": {"furthest_move": "O by 2.38 Å", "move_over_0.5_Å": "9 O and 2 In", "bonds_broken": "8 In–O and 3 Ga–O", "bonds_made": "6 In–O"}, "atoms_within_3.5_Å_xyz": "F 0.00 0.00 0.00; Ga -0.94 -1.49 -0.92; In -1.57 1.43 -0.03; In 1.51 -1.09 1.16; Ga 1.55 1.21 -1.54; O -1.94 0.03 -1.60; O 2.51 0.11 -0.36; O 0.57 -2.54 -0.18; O 0.25 2.46 -1.12; O -0.19 -1.64 2.22; O 1.77 0.71 2.41; O -2.83 0.32 1.22; O -0.55 2.77 1.36; O -2.24 -2.21 0.18; O 1.19 0.16 -2.99", "its_own_atoms'_wavenumbers_cm⁻¹": [488, 338, 210], "trapped_electrons'_Kohn–Sham_level_from_the_conduction_edge_eV": {"r²SCAN": -0.74, "HSE06": -1.32, "DD-PBE0": -2.04, "HISS": -1.89}, "formation_energy_eV": {"r²SCAN": 2.68, "HSE06": 2.23, "DD-PBE0": 1.88, "HISS": 1.68}, "of_which_the_images'_correction_in_r²SCAN_eV": -0.01, "to_add_for_a_free_energy_eV": {"against": "1 bar of F₂ and 0.2 bar of O₂"}}], "between_the_charges'_forms_in_r²SCAN_Å": {"+1 and −1": 0.2}, "levels_from_the_conduction_edge_eV": {"(+1/−1)": {"r²SCAN": 1.79, "HSE06": 1.5, "DD-PBE0": 1.15, "HISS": 1.05}}, "stablest_of_these_charges_at_the_conduction_edge,_before_any_hop": {"r²SCAN": "+1", "HSE06": "+1", "DD-PBE0": "+1", "HISS": "+1"}, "those_methods_agree_on_it": true, "formation_energy_of_this_site's_bare_vacancy,_before_any_settling_elsewhere,_by_charge_eV": {"+2": {"r²SCAN": 3.5, "HSE06": 3.57, "DD-PBE0": 4.27, "HISS": 4.61, "HSE06, relaxed": 3.66}, "0": {"r²SCAN": 4.38, "HSE06": 4.08, "DD-PBE0": 4.12, "HISS": 4.58, "HSE06, relaxed": 4.08}}, "energy_of_filling_it_from_½F₂,_with_electrons_at_the_conduction_edge_eV": {"from charge 0 to +1": {"r²SCAN": -5.29, "HSE06": -4.83, "DD-PBE0": -4.55, "HISS": -5.0, "HSE06, relaxed": -4.8}, "from charge +2 to +1": {"r²SCAN": -4.41, "HSE06": -4.33, "DD-PBE0": -4.7, "HISS": -5.03, "HSE06, relaxed": -4.38}}, "if_it_parts_into_that_vacancy_and_a_distant_ion": {"added_ions_compared_in_this_cell": 2, "formation_energy_of_the_lowest_at_−1_eV": {"r²SCAN": -3.24, "HSE06": -3.31, "DD-PBE0": -3.68, "HISS": -4.16, "HSE06, relaxed": -3.38}, "its_sum_with_the_neutral_vacancy's_eV": {"r²SCAN": 1.15, "HSE06": 0.76, "DD-PBE0": 0.44, "HISS": 0.42, "HSE06, relaxed": 0.7}, "that_sum_over_the_searched_form_at_−1_eV": {"r²SCAN": -1.53, "HSE06": -1.47, "DD-PBE0": -1.44, "HISS": -1.25}, "level_(+1/−1)_with_that_sum,_from_the_conduction_edge_eV": {"r²SCAN": 1.03, "HSE06": 0.76, "DD-PBE0": 0.43, "HISS": 0.42, "HSE06, relaxed": 0.71}}, "notes": ["At charge −1, relaxing in HSE06 led to another structure, with a move of 1.1 Å, so that has no value.", "In r²SCAN, HSE06, DD-PBE0 and HISS it's a shallow donor here, unless the ion can leave its site behind, and this form at −1 is at most metastable."], "note_on_the_runs": "A run of rough relaxations has up to four, with the time of all and the steps of the longest.", "run_times": ["rough r²SCAN relaxations of a search, in our DFT code, 31 runs (180 atoms): 103 to 4,145 s each on 4 vCPUs (AMD EPYC, Intel Xeon).", "relaxations with a learned potential, and not DFT (180 atoms): 8 s on one shared H100.", "r²SCAN relaxation and single point, in our DFT code, 2 runs (180 atoms): 231 to 430 s each on 8 vCPUs (AMD EPYC, Intel Xeon).", "single points in HSE06, DD-PBE0, HISS, with the search for lower states, in our DFT code, 2 runs (180 atoms): 61 to 65 s each on one H100.", "HSE06 relaxation and single point, in our DFT code, 2 runs (180 atoms): 27 to 35 s each on one H100.", "r²SCAN force constants by finite differences, in our DFT code, 3 runs (180 atoms): 182 to 556 s each on 8 vCPUs (AMD EPYC, Intel Xeon).", "the molecule F₂ in each method, with its modes, in our DFT code (2 atoms): 170 s on 8 vCPUs (AMD EPYC).", "the molecule O₂ in each method, in our DFT code (2 atoms): 82 s on one H200.", "rough r²SCAN relaxations of a search, in our DFT code (180 atoms): 8 s on one H200.", "r²SCAN relaxation and single point, in our DFT code (180 atoms): 13 s on one H200.", "single points in HSE06, DD-PBE0, HISS, with the search for lower states, in our DFT code (180 atoms): 53 s on one H200.", "HSE06 relaxation and single point, in our DFT code (180 atoms): 27 s on one H200.", "single points in r²SCAN, HSE06, DD-PBE0, HISS, with the search for lower states, in our DFT code (180 atoms): 131 s on one H200.", "single points in HSE06, with the search for lower states, in our DFT code (180 atoms): 43 s on one H200."]}